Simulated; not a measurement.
{"formula": "Ti2MnCo", "space_group": "P4/mmm", "property": "orbital make-up of the electronic states", "method": {"name": "r²SCAN, with Löwdin's projections of the states", "program": "our DFT code", "known_error": "In our tests on 61 crystals, our DFT code and VASP agreed within 0.05 eV on a centre and 1 point on a share nine times in ten, but another choice of orbitals often changes a share by 10 to 60% of itself, and typically moves a centre by 0.1 eV, or by 0.3 for an early metal's d and 0.7 for a metal's p."}, "notes": ["Our DFT code projects the states on free atoms' orbitals, made orthogonal by Löwdin's method, and our own script averages over energy, so counts and shares are approximate.", "A shell's centre is the mean energy of the middle 80% of its filled states, over all its element's atoms, and its marks are the means around their 10% and 90% points. Its count includes its share of the bonds, so a formally empty shell has one too.", "Energies are from the Fermi level, and states are counted down to −12 eV, or −17 for Ti 3d. A shell may have gaps between its marks, so its centre is a mean and needn't be a level. Weight in a distant band can pull a mark far out, and the centre too.", "Densities of states are of both spins, and are converged to about 5%, except beside narrow peaks and in dips. Those at the Fermi level are averaged over about 0.1 eV, so beside a steep edge they take in its tail.", "The rest of the states lies in shells that aren't named, such as most elements' outer s, or in no orbital, as between the atoms. Most metals' empty p shells aren't projected on, so their neighbours' counts and shares take in part of that weight.", "The remaining notes are on the crystal's structure and ground state.", "r²SCAN can give a metal moments that are too large, or that the real one lacks, and can choose the wrong order."], "values": {"filled_shells": {"Ti 3d": {"electrons_per_atom": 2.9, "centre_eV": -1.99, "lower_mark_eV": -3.6, "upper_mark_eV": -0.7}, "Mn 3d": {"electrons_per_atom": 6.0, "centre_eV": -1.37, "lower_mark_eV": -2.9, "upper_mark_eV": -0.4}, "Co 3d": {"electrons_per_atom": 7.9, "centre_eV": -2.24, "lower_mark_eV": -3.5, "upper_mark_eV": -1.1}}, "states_at_the_fermi_level_per_eV_per_atom": 0.29, "mean_states_per_eV_per_atom_in_ranges_from_the_fermi_level": {"−1.5 to 0 eV": 1.41, "−0.3 to 0 eV": 0.45, "0 to 0.3 eV": 0.25, "0 to 1.5 eV": 0.69}, "shares_at_the_fermi_level_percent": {"Ti 3d": 39, "Mn 3d": 24, "Co 3d": 11, "the rest": 25}, "states_at_the_fermi_level_per_eV_per_atom_of_its_element": {"Ti 3d": 0.23, "Mn 3d": 0.28, "Co 3d": 0.13}}, "structure": {"cell": {"a": 2.972, "c": 5.895}, "sites": [["Ti", "2g", 0, 0, 0.2433], ["Mn", "1c", 0.5, 0.5, 0], ["Co", "1d", 0.5, 0.5, 0.5]], "relaxed_in": "r²SCAN", "starting_structure": "a calculated one from the Open Quantum Materials Database"}, "ground_state": {"method": "r²SCAN", "program": "our DFT code", "energy_above_hull_meV_per_atom": 0, "magnetic_order": "antiferromagnetic"}, "notes_on_the_results": {"notes": ["Within 1.5 eV of the Fermi level the density of states, per eV and atom and averaged over about 0.1 eV, is highest (2.07) at −1.30 eV. Within 1.5 eV of the Fermi level it is lowest (0.24) at +0.20 eV."]}, "run_times": {"this_property": ["Our DFT code, r²SCAN single point with density of states (16 atoms, 216 k-points, 1,452-point k-mesh for the density of states, spin-polarised): 74 s on 16 vCPUs (AMD EPYC)."]}}